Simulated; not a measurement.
{"formula": "Sr2Sn2As2P", "space_group": "C2/m", "property": "relaxed structure and formation energy", "method": {"name": "r²SCAN+rVV10", "program": "dft"}, "notes": ["A learned potential took the relaxation's first steps, and DFT finished it. No distortion of lower symmetry was looked for, except any that an order of spins or orbitals brings, so the crystal may be unstable against one.", "The values with spin–orbit coupling rest on a further run, with no atom moved. All the others leave it out.", "The hull is built from a list of measured and predicted phases of these elements, in the same method. Most of those were relaxed by a learned potential and then loosely by DFT, which in a few left the potential's cell as it was.", "The states at the Fermi level are averaged over about 0.1 eV.", "Our list of phases has no other structure of this formula, so none was compared."], "structure": {"cell": {"a": 15.058, "b": 4.199, "c": 6.694, "beta": 107.14}, "sites": [["Sr", "4i", 0.3489, 0, 0.8252], ["Sn", "4i", 0.0741, 0, 0.6901], ["As", "4i", 0.3175, 0, 0.3211], ["P", "2a", 0, 0, 0]], "relaxed_in": "r²SCAN+rVV10", "before_relaxation": {"source": "a calculated one from the Alexandria database", "space_group": "C2/m", "cell": {"a": 15.139, "b": 4.267, "c": 6.776, "beta": 106.73}, "sites": [["Sr", "4i", 0.3502, 0, 0.8277], ["Sn", "4i", 0.0745, 0, 0.6904], ["As", "4i", 0.3167, 0, 0.3235], ["P", "2a", 0, 0, 0]]}}, "values": {"formation_energy_eV_per_atom": -0.795, "energy_above_hull_meV_per_atom": 63, "cohesive_energy_eV_per_atom": 3.72, "band_gap_eV": 0.0, "states_at_fermi_level_per_eV_per_atom": 0.2, "unenhanced_sommerfeld_coefficient_mJ_per_K2_per_mol_of_atoms": 0.46, "density_g_per_cm3": 4.87, "volume_Å3_per_atom": 28.89, "magnetic_order": "none", "formation_energy_with_spin_orbit_eV_per_atom": -0.793, "band_gap_with_spin_orbit_eV": 0.0, "states_at_fermi_level_with_spin_orbit_per_eV_per_atom": 0.2, "dimensions_of_bonding": 3, "is_polar": false, "nearest_neighbours_Å": {"Sn–P": 2.63, "Sn–As": 2.67, "Sr–P": 3.06}, "neighbours": {"Sr": "2 P at 3.06 Å and 4 As (2 at 3.19, 1 at 3.27 and 1 at 3.49 Å) [SrP₂As₄ octahedron, angles 80 to 105°]", "Sn": "1 P at 2.63 Å, 2 As at 2.67 Å and 1 Sn at 2.85 Å [SnPAs₂, with angles of 103 and 115°]", "As": "2 Sn at 2.67 Å (103° apart) and 4 Sr (2 at 3.19, 1 at 3.27 and 1 at 3.49 Å)", "P": "2 Sn at 2.63 Å (180° apart) and 4 Sr at 3.06 Å"}, "shortest_distances_of_other_pairs_Å": {"Sr–Sn": 3.75}, "lowest_mixture_of_other_formulas": [{"formula": "SrSn2As2", "space_group": "R-3m", "share_of_atoms": 0.357, "formation_energy_eV_per_atom": -0.655, "structure_is_from": "the Materials Project"}, {"formula": "Sr3Sn2As4", "space_group": "P2_1/c", "share_of_atoms": 0.321, "formation_energy_eV_per_atom": -0.987, "structure_is_from": "the Materials Project"}, {"formula": "Sr3Sn2P4", "space_group": "Cmce", "share_of_atoms": 0.321, "formation_energy_eV_per_atom": -0.952, "structure_is_from": "the Materials Project"}], "energy_above_that_mixture_meV_per_atom": 63}, "notes_on_the_results": {"notes": ["Through its 4 As and 2 P, Sr shares edges with 7 Sr and 3 Sn, and corners with 4 Sr (Sr–P/As–Sr 165 to 180°) and 6 Sn. Through its 2 As and 1 P, Sn shares edges with 3 Sr, and corners with 6 Sr and 3 Sn (Sn–As/P–Sn 103 to 180°).", "The formation energy is relative to fcc Sr (ferromagnetic in r²SCAN+rVV10, unlike the real metal; the moments lower that metal by about 8 meV per Sr atom), grey Sn, grey As and black P (measured enthalpies usually start from red P or else from white P, which lies higher).", "No moments survive from a start with parallel spins."], "on_the_method": {"known_error": "On compounds with a large volume per atom in our tests, it missed measured formation enthalpies by 0.06 eV per atom and volumes by 1.7% on average. Its competing phases and elements may have used any of our builds. Put on one zero, their energies agreed within 0.13 meV per atom in nine of ten, but about one magnetic run in fifty ended in another state."}}, "run_times": {"relaxation_and_ground_state": ["The learned potential PET-MAD, first guess at the structure, which DFT may not use (7 atoms): 12 s on 4 vCPUs (AMD EPYC).", "r²SCAN+rVV10 single point, 2 runs (7 atoms): 9 s (48 k-points, spin-polarised) and 13 s (160 k-points, light settings) on 4 vCPUs (AMD EPYC).", "r²SCAN+rVV10 single point, 2 runs (7 atoms): 7 s (160 k-points, spin-polarised, light settings) and 10 s (450 k-points) on 16 vCPUs (AMD EPYC).", "r²SCAN+rVV10 relaxation (7 atoms, 200 k-points, 6 steps): 13 s on 16 vCPUs (AMD EPYC).", "r²SCAN+rVV10 single point with band energies (7 atoms, 240 k-points, bands at 314 k-points): 10 s on 16 vCPUs (AMD EPYC).", "r²SCAN+rVV10 single point with density of states (7 atoms, 135 k-points, 1,080-point k-mesh for the density of states): 8 s on 16 vCPUs (AMD EPYC).", "r²SCAN+rVV10+SOC single point with density of states (7 atoms, 135 k-points, 1,080-point k-mesh for the density of states): 25 s on 16 vCPUs (AMD EPYC).", "Together these used 22 vCPU-minutes."]}}